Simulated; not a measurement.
{"formula": "K2Na(NH2)3", "space_group": "P4_2/m", "property": "refractive index and optical absorption", "method": {"name": "r²SCAN by independent particles, moved to HSE06's gap, without excitons, local fields, phonons or spin–orbit coupling", "program": "dft", "known_error": "In our tests on 54 crystals with direct gaps over 1.2 eV, it missed the refractive index measured below the gap by 3% on average, while Abbe numbers were about a quarter too high, and absorption near the edge was often only half the measured."}, "notes": ["The onsets share the error of HSE06's gap. In our tests on 150 semiconductors to which it gave 1 to 4 eV, HSE06 missed the measured gap by 0.3 eV on average, and was up to about 1 eV too narrow in ionic ones.", "The remaining notes are on the crystal's structure and ground state.", "The gap in r²SCAN is typically 20 to 30% too narrow, by our tests."], "structure": {"cell": {"a": 6.995, "c": 12.298}, "sites": [["K", "2a", 0, 0, 0], ["K", "2f", 0.5, 0.5, 0.25], ["K", "4i", 0, 0.5, 0.152], ["Na", "4j", 0.3647, 0.3287, 0], ["N", "4j", 0.2749, 0.6599, 0], ["N", "8k", 0.1894, 0.7324, 0.3356], ["H", "8k", 0.0611, 0.668, 0.3521], ["H", "8k", 0.1512, 0.8344, 0.2802], ["H", "8k", 0.2501, 0.2927, 0.4351]], "relaxed_in": "r²SCAN", "starting_structure": "a measured one from the Crystallography Open Database"}, "values": {"refractive_index_at_long_wavelengths": 1.56, "electronic_permittivity": 2.42, "refractive_index_at_589_nm": 1.58, "refractive_index_at_589_nm_by_polarisation": {"across c": 1.59, "along c": 1.58}, "birefringence_at_long_wavelengths": 0.007, "birefringence_at_589_nm": 0.009, "abbe_number": 28, "onset_of_direct_absorption_at_1_per_μm_eV": 3.67, "onset_above_band_gap_eV": 0.16, "onset_of_direct_absorption_at_10_per_μm_eV": 5.97, "direct_absorption_at_589_nm_per_μm": 0, "efficiency_of_an_ideal_solar_cell_0.5_μm_thick_by_direct_absorption_percent": 0.6}, "ground_state": {"method": "r²SCAN", "program": "dft", "energy_above_hull_meV_per_atom": 0, "magnetic_order": "none"}, "notes_on_the_results": {"notes": ["Every transition is moved up by 0.90 eV, which makes the least direct gap 3.60 eV, as in HSE06. The band gap in HSE06 is 3.52 eV, and without phonons nothing is absorbed between the two.", "The transition across r²SCAN's least direct gap, at Γ, is weak: its Kane energy 2|p|²/m is 0.77 eV, as a mean over polarisations (1.2 across c and 0.00 along c). That is summed over the 4 transitions within about 0.03 eV of the lowest. The first transition at that point whose mean Kane energy is 1 eV or more lies 1.96 eV higher.", "Some polarisation reaches 1 per μm at 3.64 eV, and at 3.76 eV all of them do, a spread of 0.11 eV. By axis, it is first reached at 3.64 eV across c and 3.76 eV along c.", "Up to 11 eV, the mean ε₂, smoothed, has peaks of 0.47 at 4.7 eV, 1.9 at 7.6 eV and 1.9 at 10.5 eV."]}, "run_times": {"this_property": ["HSE06 single point with band energies (48 atoms, 18 k-points, bands at 4 k-points): 47 s on 16 vCPUs (AMD EPYC).", "r²SCAN single point with independent-particle optics, 2 runs (48 atoms, 36 k-points): 12 s (1 k-point for the optics, 72 empty bands) and 3.0 min (134 empty bands) on 16 vCPUs (AMD EPYC).", "Together these used 65 vCPU-minutes."]}}